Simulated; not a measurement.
{"material": "amorphous Sb₁₅Ge₉S₄₄Te₃₂", "nominal_atomic_percent": {"Ge": 9.0, "S": 44.0, "Sb": 15.0, "Te": 32.0}, "how_its_cells_were_made": "A learned potential (a NEP) cooled 6 melts of about 100 atoms (starting temperature 1200 K) at 0.7 K/ps, under 0.3 GPa, and another, PET-MAD, annealed them. VASP, in r²SCAN+rVV10 without spin, then relaxed each glass's atoms and volume at 0 K. The melts were cooled under a load, which was chosen to bring six trial glasses near their measured densities. So fast a quench leaves more disorder than a real glass has, and the composition may really crystallise or unmix.", "cell": "Number 5 of 6. One cell's values scatter about the glass's.", "atoms_in_the_cell": {"Ge": 9, "S": 43, "Sb": 14, "Te": 31}, "structure": {"method": "A learned potential's quench, last relaxed in r²SCAN+rVV10 by our DFT code.", "cubic_cell_side_angstrom": 14.163, "positions_angstrom": {"Ge": [[3.57, 13.13, 12.3], [13.5, 1.46, 14.05], [9.44, 4.77, 12.72], [13.03, 13.58, 7.24], [12.56, 4.64, 10.89], [0.31, 9.26, 3.22], [6.91, 12.09, 12.01], [11.47, 1.53, 2.05], [6.33, 11.21, 8.73]], "S": [[11.77, 6.56, 10.15], [8.27, 11.14, 7.64], [2.47, 8.69, 3.5], [10.71, 3.44, 11.4], [13.66, 7.84, 1.65], [0.58, 11.22, 2.14], [13.72, 3.55, 9.31], [8.42, 10.5, 11.69], [0.8, 14.09, 8.1], [1.94, 11.33, 5.8], [8.3, 6.19, 11.43], [8.27, 3.28, 13.85], [11.22, 12.77, 12.67], [8.78, 3.03, 6.94], [9.42, 0.75, 1.92], [10.82, 5.94, 14.11], [8.87, 7.66, 8.21], [7.69, 13.6, 13.47], [7.39, 10.89, 4.42], [12.05, 3.04, 0.54], [5.66, 9.43, 9.81], [6.36, 13.06, 10.07], [13.1, 13.4, 4.97], [14.14, 4.76, 12.41], [4.03, 8.29, 6.85], [9.68, 13.66, 5.42], [13.36, 1.07, 11.89], [3.08, 12.73, 10.12], [13.21, 9.37, 5.01], [11.58, 2.36, 4.11], [5.66, 1.47, 7.8], [1.79, 12.58, 13.55], [6.0, 5.04, 8.47], [2.74, 3.28, 8.75], [12.92, 14.09, 1.41], [4.0, 12.16, 2.81], [4.78, 11.91, 7.26], [11.48, 0.76, 8.19], [12.2, 11.55, 7.68], [5.0, 11.45, 12.99], [11.83, 9.86, 10.65], [7.65, 2.55, 10.5], [1.47, 2.04, 0.05]], "Sb": [[9.1, 1.71, 4.25], [8.06, 1.23, 8.52], [5.19, 3.1, 9.86], [3.02, 5.58, 7.95], [9.6, 5.57, 9.36], [11.58, 11.46, 5.24], [3.13, 10.18, 1.55], [6.33, 3.65, 6.37], [4.16, 10.26, 5.37], [3.31, 9.63, 8.81], [1.19, 2.6, 11.79], [10.29, 11.85, 10.63], [7.45, 12.83, 5.97], [1.81, 12.76, 3.87]], "Te": [[10.01, 8.18, 13.76], [0.72, 12.18, 9.93], [5.81, 1.09, 4.26], [6.7, 4.52, 1.24], [12.68, 9.56, 12.86], [4.19, 4.5, 12.36], [5.96, 8.76, 2.07], [11.25, 5.78, 5.35], [10.68, 8.1, 6.66], [7.27, 6.41, 5.16], [9.09, 5.25, 3.45], [1.29, 10.46, 12.3], [6.65, 7.85, 13.72], [0.58, 6.32, 6.52], [0.4, 4.71, 2.96], [5.17, 2.24, 1.85], [10.22, 8.89, 2.31], [12.18, 2.98, 7.58], [4.21, 7.27, 12.4], [1.71, 7.68, 10.26], [0.21, 8.57, 8.09], [5.01, 6.31, 3.29], [1.12, 2.13, 3.45], [10.16, 11.59, 1.87], [7.42, 11.93, 2.25], [2.63, 5.26, 1.39], [9.59, 0.38, 12.35], [3.43, 4.45, 5.33], [2.11, 2.14, 6.11], [4.69, 1.27, 12.56], [1.48, 7.54, 0.18]]}}, "density": {"method": "The volume that VASP's r²SCAN+rVV10 gave after the learned potential's quench.", "known_error": "It was about 4% under the measured density in 32 chalcogenide glasses and films.", "g_per_cm3": 4.5}, "thermal_conductivity": {"method": "Calculated by the harmonic theory of Allen and Feldman, in r²SCAN+rVV10 without spin, by our plane-wave PAW DFT code. That relaxed the cell's atoms again at its volume, to 0.003 eV/Å, and found its force constants by perturbation theory, at 300 eV and Γ. They were interpolated to 4×4×4 wavevectors. The long-ranged forces of the Born charges are left out in this cell, where the filled and empty levels at that k-point, which may be a defect's, lie within 0.5 eV, and the levels there are smeared by 0.05 eV. A mode's diffusivity sums its couplings to the others by the heat flux, and we gave that sum's delta function a Gaussian's standard deviation of 0.43 meV, which is four spacings of the lower half of the modes. The modes have Bose–Einstein statistics, and the structure is frozen at every temperature. Anharmonicity, the long free paths of sound waves, any electrons' heat and a film's interfaces are left out.", "known_error": "It usually reads low, and it failed its check on changes. For about 35 chalcogenide glasses and films at room temperature, it gave a median of about 0.75 of the measured value, and 0.6 to 1.15 for eight in ten. Most bulk selenides read about 0.7, as did Ge₂Sb₂Te₅, the best-measured film, while one laboratory's films and two Te-rich glasses mostly read high. It followed the changes among bulk Ge–Ga–Se glasses, but among like tellurides it did worse than assuming none. Other temperatures are unchecked, and many such glasses soften or crystallise below 600 K.", "at_300_k_w_per_m_k": 0.149, "along_x_y_and_z_at_300_k_w_per_m_k": [0.16, 0.128, 0.158], "by_temperature_w_per_m_k": {"100 K": 0.134, "150 K": 0.142, "200 K": 0.146, "250 K": 0.148, "300 K": 0.149, "400 K": 0.15, "500 K": 0.151, "600 K": 0.151}}, "run_times": ["r²SCAN+rVV10 relaxation, perturbation theory and Allen–Feldman sums in our DFT code (97 atoms): 630 s on 16 vCPUs (AMD EPYC)."]}